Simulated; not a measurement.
{"formula": "ZnSb", "space_group": "Pbca", "property": "Seebeck coefficient against doping and temperature", "of": {"carriers": "holes"}, "method": {"name": "Boltzmann equation at a constant relaxation time, on HSE06's bands with spin–orbit coupling, as our own script fitted them to its levels and r²SCAN's", "program": "The DFT code and BoltzTraP2 26.3.1", "known_error": "In our tests on 16 doped crystals with gaps under 1 eV in r²SCAN, it missed 66 measured coefficients by 20 μV/K in the median, and nine in ten by under 70."}, "notes": ["BoltzTraP2 interpolated the bands from 564 k-points that symmetry leaves distinct, and misses further points near the edges by about 4 meV.", "Each mass is that of one parabolic band with as many holes and the same conductivity or Seebeck coefficient. Those are of the holes alone, and count the undoped crystal's own among them.", "The values without an axis are for grains of all orientations side by side.", "While one sign of carrier conducts, the coefficient depends on how the relaxation time changes with energy, and not on its length. The second set of values has scattering in proportion to the density of states, which in doped crystals missed measurements by more, nearly always falling short, and sometimes had the wrong sign.", "The highest power factor is sought among the dopings of 10¹⁷ to 10²¹ per cm³ that give the coefficient the carriers' own sign, and leave the Fermi level within 0.5 eV of the gap.", "Doping only moves the Fermi level in the static crystal's bands, which is crude at 10²¹ per cm³. Phonon drag and polarons are left out, and whether the crystal can be so doped or so heated isn't calculated."], "caution": "Some of these results are doubtful; see the notes after them.", "structure": {"cell": {"a": 6.218, "b": 7.732, "c": 8.136}, "sites": [["Zn", "8c", 0.0366, 0.1041, 0.1267], ["Sb", "8c", 0.1416, 0.5832, 0.8913]], "relaxed_in": "r²SCAN", "starting_structure": "a measured one from the Crystallography Open Database"}, "values": {"net_doping_per_cm3": [1e+18, 1e+19, 1e+20, 1e+21], "seebeck_coefficient_microvolt_per_K": {"300 K": [368, 179, 54, null], "600 K": [434, 265, 105, null], "900 K": [53, 294, 148, null]}, "seebeck_coefficient_with_scattering_by_density_of_states_microvolt_per_K": {"300 K": [317, 135, 22, null], "600 K": [392, 209, 55, null], "900 K": [231, 248, 86, null]}, "seebeck_coefficient_by_axis_microvolt_per_K": {"a": {"300 K": [367, 178, 55, null], "600 K": [435, 266, 108, null], "900 K": [53, 296, 152, null]}, "b": {"300 K": [374, 187, 59, null], "600 K": [418, 275, 115, null], "900 K": [-140, 280, 164, null]}, "c": {"300 K": [366, 178, 52, null], "600 K": [439, 261, 99, null], "900 K": [161, 296, 139, null]}}, "conductivity_over_relaxation_time_1e18_per_ohm_m_s": {"300 K": [0.13, 1.3, 10, null], "600 K": [0.12, 1.2, 10, null], "900 K": [0.36, 1.1, 9.3, null]}, "conductivity_over_relaxation_time_by_axis_1e18_per_ohm_m_s": {"a": {"300 K": [0.12, 1.2, 9.7, null], "600 K": [0.11, 1.1, 9.3, null], "900 K": [0.34, 1.0, 8.8, null]}, "b": {"300 K": [0.06, 0.6, 5.5, null], "600 K": [0.061, 0.58, 5.4, null], "900 K": [0.27, 0.59, 5.2, null]}, "c": {"300 K": [0.21, 2.0, 16, null], "600 K": [0.19, 1.8, 15, null], "900 K": [0.48, 1.7, 14, null]}}, "undoped_seebeck_coefficient_microvolt_per_K": {"300 K": -190, "600 K": -114, "900 K": -82}, "undoped_seebeck_coefficient_with_scattering_by_density_of_states_microvolt_per_K": {"300 K": 280, "600 K": 184, "900 K": 162}, "undoped_seebeck_coefficient_by_axis_microvolt_per_K": {"a": {"300 K": -189, "600 K": -112, "900 K": -83}, "b": {"300 K": -596, "600 K": -360, "900 K": -268}, "c": {"300 K": 48, "600 K": 41, "900 K": 44}}, "undoped_conductivity_over_relaxation_time_1e18_per_ohm_m_s": {"300 K": 4.8e-05, "600 K": 0.032, "900 K": 0.35}, "undoped_conductivity_over_relaxation_time_by_axis_1e18_per_ohm_m_s": {"a": {"300 K": 4.5e-05, "600 K": 0.029, "900 K": 0.33}, "b": {"300 K": 3.7e-05, "600 K": 0.026, "900 K": 0.29}, "c": {"300 K": 6.3e-05, "600 K": 0.04, "900 K": 0.44}}, "undoped_carriers_of_each_sign_per_cm3": {"300 K": 160000000000000.0, "600 K": 1.2e+17, "900 K": 1.6e+18}, "fermi_level_below_the_valence_band_top_eV": {"300 K": [-0.04, 0.03, 0.18, null], "600 K": [-0.15, -0.02, 0.17, null], "900 K": [-0.22, -0.09, 0.14, null]}, "conductivity_mass_in_electron_masses": {"300 K": [0.22, 0.22, 0.27, null], "600 K": [0.24, 0.24, 0.28, null], "900 K": [0.27, 0.27, 0.3, null]}, "seebeck_mass_in_electron_masses": {"300 K": [0.37, 0.37, 0.4, null], "600 K": [0.38, 0.38, 0.41, null], "900 K": [0.4, 0.4, 0.43, null]}, "highest_power_factor_over_relaxation_time_1e10_W_per_m_K2_s": {"300 K": 4.3, "600 K": 11, "900 K": 20}, "doping_at_that_power_factor_per_cm3": {"300 K": 2e+19, "600 K": 6e+19, "900 K": 1e+20}, "seebeck_coefficient_at_that_power_factor_microvolt_per_K": {"300 K": 138, "600 K": 138, "900 K": 136}, "gap_of_these_bands_eV": 0.57}, "ground_state": {"method": "r²SCAN", "program": "dft", "energy_above_hull_meV_per_atom": 1, "magnetic_order": "none"}, "notes_on_the_results": {"notes": ["The bands are r²SCAN's, corrected by a fit to HSE06's own levels at 48 k-points. Near the edges the fit misses a point that is left out of it by about 10 meV, on average.", "The bands have a gap of 0.57 eV, against a gap of 0.34 eV in r²SCAN with spin–orbit coupling. HSE06 was made self-consistent on a thin k-mesh, which can widen a narrow gap by about 0.05 eV.", "Within 0.3 eV of their top, the valence bands have maxima at a point near k = (0.43, 0, 0) (2 valleys). Here k is in the reciprocal axes of the conventional cell. Near the conduction band's bottom the fit misses one of HSE06's own levels by 29 meV. Valleys with a barrier of under 15 meV between them count as one.", "The undoped crystal's own electrons and holes change the coefficient by 10 μV/K or more up to 10¹⁸ per cm³ at 600 K and up to 10¹⁹ at 900 K, and the second set's often at heavier doping and lower temperature too. Those values hang on the gap, and on giving electrons and holes the same relaxation time.", "The undoped values hang on the gap, and the coefficient above all on the assumption that electrons and holes have the same relaxation time. At 300, 600 and 900 K the two sets disagree even in its sign, so the bands alone don't settle it. At 300 K they hold only for a perfect crystal, since a real one's defects can outnumber so few carriers. At 300 K the coefficient can be tens of μV/K off, since the sums count no state over 18 kT from the Fermi level.", "A null Seebeck coefficient at one doping is where the Fermi level would lie over 0.5 eV beyond the gap, which wasn't calculated.", "The remaining notes are on the crystal's structure and ground state.", "In r²SCAN, a gap as narrow as this crystal's is often half the real one, or less."]}, "run_times": {"this_property": ["r²SCAN+SOC single point with band energies, 14 runs (16 atoms, 48 k-points): from 16 s (bands at 6 k-points) to 55 s (bands at 64 k-points) on 16 vCPUs (AMD EPYC), summing to 9.5 min.", "Gaussian-process model of a hybrid's correction to the bands, 4 runs: 2 to 3 s each on 4 vCPUs (AMD EPYC), summing to 9 s.", "HSE06+SOC single point with band energies, 7 runs (16 atoms, 12 k-points, bands at 6 k-points, light settings): 79 to 99 s each on 32 vCPUs (AMD EPYC), summing to 10 min.", "BoltzTraP2, band interpolation and Boltzmann transport (16 atoms, 9 bands, 564 irreducible k-points): 12 s on 4 vCPUs (AMD EPYC).", "BoltzTraP2, band interpolation and search for valleys (16 atoms, 9 bands, 564 irreducible k-points): 11 s on 4 vCPUs (AMD EPYC).", "Together these used 8.0 vCPU-hours."]}}